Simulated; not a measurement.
{"formula": "Zr5CoRu4", "space_group": "P4/mmm", "property": "Mössbauer parameters", "of": {"nucleus": "99Ru"}, "method": {"name": "r²SCAN", "program": "dft", "known_error": "In our tests its isomer shifts missed 11 measured ones by 0.06 mm/s on average, of a range of 1.9."}, "notes": ["The parameters are for atoms at rest. Velocities are for the γ ray of 89.4 keV. The coupling is eQVzz, for the excited level's tabulated quadrupole moment Q of +231 mb (Stone, IAEA, INDC(NDS)-0833, 2021). A site's number counts its element's sites in the structure's order.", "The hyperfine field rests on the calculated magnetic order, leaves out its orbital and dipolar parts, which can be as large, and isn't given as a value. In our tests on two oxides, with parallel spins, it was 0.9 and 2.9 times the measured one.", "The isomer shift is against Ru metal, from the density at the nucleus by a straight line that is fitted to the measured shifts of 11 sites. Four of those are complex ions, which we calculated in salts of our own choice. We haven't compared this nucleus's calculated couplings with measured ones.", "The gradients are those of the magnetic state, whose order, uneven filling of the orbitals or slight distortion can give a site a gradient or an asymmetry that the structure's symmetry forbids.", "The remaining notes are on the crystal's structure and ground state.", "r²SCAN puts the magnetic metals Cr, Fe and Co too low in energy beside many of their compounds, so one that has been made can seem unstable, most of all where that element is among its competing phases.", "r²SCAN can give a metal moments that are too large, or that the real one lacks, and can choose the wrong order."], "caution": "Some of these results are doubtful; see the notes after them.", "values": {"sites": {"Ru1": {"isomer_shift_mm_per_s": -0.04, "quadrupole_coupling_mm_per_s": 0.03, "contact_hyperfine_field_T": null}, "Ru2": {"isomer_shift_mm_per_s": -0.01, "quadrupole_coupling_mm_per_s": 0.01, "Vzz_1e21_V_per_m2": 0.081, "asymmetry": 0, "Vzz_axis": "along c", "contact_hyperfine_field_T": null}}, "mean_isomer_shift_mm_per_s": -0.02}, "structure": {"cell": {"a": 3.245, "c": 16.326}, "sites": [["Zr", "1a", 0, 0, 0], ["Zr", "2g", 0, 0, 0.2009], ["Zr", "2g", 0, 0, 0.4018], ["Co", "1d", 0.5, 0.5, 0.5], ["Ru", "2h", 0.5, 0.5, 0.1003], ["Ru", "2h", 0.5, 0.5, 0.3005]], "relaxed_in": "r²SCAN", "starting_structure": "a calculated one from the Alexandria database"}, "ground_state": {"method": "r²SCAN", "program": "dft", "energy_above_hull_meV_per_atom": 6, "magnetic_order": "ferromagnetic", "kind_of_order_is_decided_in_this_method": false}, "notes_on_the_results": {"notes": ["At Ru1, a coarser mesh of k-points changes the quadrupole coupling by 0.01 mm/s.", "So its gradient, in 10²¹ V/m², isn't given as a value: Vzz = +0.42 along c and η = 0.", "At Ru1 the calculation gives a contact hyperfine field of +0.7 T, counted as positive along the crystal's net spin moment.", "At Ru2 the calculation gives a contact hyperfine field of +2.8 T, counted as positive along the crystal's net spin moment.", "By Löwdin's projections, Ru1's d orbitals hold 7.43 electrons, and dxy + dx²−y² − (dxz + dyz)/2 − dz² is −0.01, with z along the axis of Vzz; Ru2's d orbitals hold 7.43 electrons, and dxy + dx²−y² − (dxz + dyz)/2 − dz² is 0.00, with z along the axis of Vzz. These counts move charge from anions to cations, so they compare only between sites with like neighbours, and to about 0.03 electron. A positive imbalance makes Vzz more positive, but uneven p orbitals, which aren't counted, often outweigh it.", "The remaining notes are on the crystal's structure and ground state.", "The magnetic order is undecided, since the lowest states are too close to rank with confidence."]}, "run_times": {"this_property": ["r²SCAN single point with electric field gradients, 2 runs (10 atoms, spin-polarised): 40 s (1,176 k-points) and 58 s (2,352 k-points) on 16 vCPUs.", "r²SCAN single point (10 atoms, 512 k-points, spin-polarised): 96 s on 4 vCPUs (AMD EPYC).", "Together these used 33 vCPU-minutes."]}}